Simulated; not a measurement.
{"formula": "C12H8N2O6S", "space_group": "P2_1", "property": "orbital make-up of the electronic states", "method": {"name": "r²SCAN+rVV10, with Löwdin's projections of the states", "program": "our DFT code", "known_error": "In our tests on 61 crystals, our DFT code and VASP agreed within 0.05 eV on a centre and 1 point on a share nine times in ten, but another choice of orbitals often changes a share by 10 to 60% of itself, and typically moves a centre by 0.1 eV, or by 0.3 for an early metal's d and 0.7 for a metal's p."}, "notes": ["Our DFT code projects the states on free atoms' orbitals, made orthogonal by Löwdin's method, and our own script averages over energy, so counts and shares are approximate.", "A shell's centre is the mean energy of the middle 80% of its filled states, over all its element's atoms, and its marks are the means around their 10% and 90% points. Its count includes its share of the bonds, so a formally empty shell has one too.", "What a shell has below the lowest energy that is counted, as in the 2s bands of N, O and F, is left out, so its count can be short.", "Energies are from the valence-band top, and states are counted down to −12 eV. A shell may have gaps between its marks, so its centre is a mean and needn't be a level. Weight in a distant band can pull a mark far out, and the centre too.", "The shares of the highest filled and the lowest empty state are means over any states that are degenerate with them. Those within 0.3 eV can differ, since a flatter band nearby can outweigh that state.", "The rest of the states lies in shells that aren't named, such as most elements' outer s, or in no orbital, as between the atoms.", "The remaining notes are on the crystal's structure and ground state.", "In a crystal of molecules, the gap in r²SCAN+rVV10 was typically 35 to 45% narrower than by G₀W₀ in our tests."], "caution": "The crystal's structure or ground state is in some doubt; see the notes after the results.", "structure": {"cell": {"a": 10.514, "b": 5.308, "c": 11.116, "beta": 106.13}, "sites": [["C", "2a", 0.0203, 0, 0.271], ["C", "2a", 0.0183, 0.3671, 0.6372], ["C", "2a", 0.0457, 0.7162, 0.7844], ["C", "2a", 0.1272, 0.4509, 0.6011], ["C", "2a", 0.1531, 0.8002, 0.7455], ["C", "2a", 0.1939, 0.6675, 0.6547], ["C", "2a", 0.2185, 0.2198, 0.0731], ["C", "2a", 0.2495, 0.1113, 0.1916], ["C", "2a", 0.2949, 0.4136, 0.0468], ["C", "2a", 0.3637, 0.1903, 0.2814], ["C", "2a", 0.4063, 0.4877, 0.1392], ["C", "2a", 0.4453, 0.3749, 0.2559], ["H", "2a", 0.0353, 0.6998, 0.4032], ["H", "2a", 0.015, 0.8154, 0.8568], ["H", "2a", 0.1322, 0.155, 0.002], ["H", "2a", 0.16, 0.3475, 0.531], ["H", "2a", 0.2061, 0.9683, 0.7868], ["H", "2a", 0.2774, 0.7327, 0.6242], ["H", "2a", 0.2691, 0.5051, 0.9563], ["H", "2a", 0.4683, 0.9387, 0.6726], ["O", "2a", 0.0786, 0.7742, 0.0867], ["O", "2a", 0.2181, 0.6816, 0.3014], ["O", "2a", 0.3166, 0.0743, 0.4641], ["O", "2a", 0.4062, 0.2368, 0.8146], ["O", "2a", 0.43, 0.8377, 0.0259], ["O", "2a", 0.5193, 1.0408, 0.4541], ["N", "2a", 0.4022, 0.0916, 0.4096], ["N", "2a", 0.4831, 0.7023, 0.1148], ["S", "2a", 0.143, 0.8607, 0.2123]], "relaxed_in": "r²SCAN+rVV10", "starting_structure": "a measured one from the Crystallography Open Database"}, "values": {"filled_shells": {"C 2p": {"electrons_per_atom": 2.8, "centre_eV": -4.22, "lower_mark_eV": -9.0, "upper_mark_eV": -0.6}, "H 1s": {"electrons_per_atom": 0.7, "centre_eV": -5.19, "lower_mark_eV": -9.2, "upper_mark_eV": -2.4}, "O 2p": {"electrons_per_atom": 4.5, "centre_eV": -3.09, "lower_mark_eV": -7.7, "upper_mark_eV": -1.0}, "N 2p": {"electrons_per_atom": 1.8, "centre_eV": -7.54, "lower_mark_eV": -8.4, "upper_mark_eV": -6.1}, "S 3p": {"electrons_per_atom": 1.7, "centre_eV": -6.68, "lower_mark_eV": -9.9, "upper_mark_eV": -3.9}}, "shares_within_0.3_eV_of_the_valence_band_top_percent": {"C 2p": 90, "O 2p": 9, "the rest": 1}, "shares_within_0.3_eV_of_the_conduction_band_bottom_percent": {"O 2p": 38, "C 2p": 37, "N 2p": 21, "S 3p": 1, "the rest": 4}, "shares_of_the_highest_filled_state_percent": {"C 2p": 97, "O 2p": 2, "the rest": 1}, "shares_of_the_lowest_empty_state_percent": {"C 2p": 39, "O 2p": 37, "N 2p": 19, "S 3p": 1, "the rest": 4}}, "ground_state": {"method": "r²SCAN+rVV10", "program": "our DFT code", "energy_above_hull_meV_per_atom": 492, "magnetic_order": "none"}, "notes_on_the_results": {"notes": ["The remaining notes are on the crystal's structure and ground state.", "The crystal's relaxation moved far from the starting structure.", "Its volume ends 7% smaller than in the measured structure from which it began. The calculation leaves out thermal and zero-point expansion."]}, "run_times": {"this_property": ["Our DFT code, r²SCAN+rVV10 single point with density of states (58 atoms, 45 k-points, 396-point k-mesh for the density of states): 9.2 min on 16 vCPUs (Intel Xeon)."]}}